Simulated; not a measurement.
{"formula": "Ce2Br5", "space_group": "P2_1/m", "property": "electric field gradients and quadrupole couplings", "method": {"name": "r²SCAN+U (U = 1 eV on Ce)", "program": "dft", "known_error": "In our tests on 74 crystals, none a known magnet or with a U, 83 quadrupole couplings lay typically 10% from the measured ones, but small ones can be far off, and in four salts with nearly degenerate d orbitals Fe's Mössbauer splittings were mostly 1.6 to 3 times too large."}, "notes": ["The gradients are for atoms at rest. Vzz is the tensor's principal value of largest size. A coupling is the size of eQVzz/h, for the isotope's tabulated quadrupole moment Q (Stone, IAEA, INDC(NDS)-0833, 2021). A site's number counts its element's sites in the structure's order.", "Spin–orbit coupling is left out, which can move the gradients at and beside Ce. In our tests it moved some heavy elements' by next to nothing, and Bi's in Bi₂Se₃ by over half.", "The gradients are those of the magnetic state, whose order, uneven filling of the orbitals or slight distortion can give a site a gradient or an asymmetry that the structure's symmetry forbids. Where it makes a site's atoms differ, the largest is given. An NQR line leaves out the hyperfine field of that order, which would split it.", "The remaining notes are on the crystal's structure and ground state.", "In our tests on UO₂, CeO₂ and CeF₃, the gap in r²SCAN+U was about 1 to 3 eV too narrow (against the measured gaps in Chen and Kaltsoyannis, J. Phys. Chem. C 126, 11426, 2022; Lukens et al., Chemical Science, 2023; and Itoh et al., Journal of Luminescence, 2009).", "r²SCAN+U can choose the wrong magnetic order, or give one to a crystal that really has none."], "caution": "Some of these results are doubtful; see the notes after them.", "values": {"sites": {"Ce1": {"Vzz_1e21_V_per_m2": null}, "Ce2": {"Vzz_1e21_V_per_m2": null}, "Br1": {"Vzz_1e21_V_per_m2": -6.37, "asymmetry": 0.78, "Vzz_axis": "at 70° to its shortest bond (to Ce)", "isotope": "79Br", "quadrupole_coupling_size_MHz": 47.5, "highest_NQR_line_MHz": 26.1}, "Br2": {"Vzz_1e21_V_per_m2": -6.56, "asymmetry": 0.84, "Vzz_axis": "along a", "isotope": "79Br", "quadrupole_coupling_size_MHz": 49.0, "highest_NQR_line_MHz": 27.2}, "Br3": {"Vzz_1e21_V_per_m2": -3.66, "asymmetry": 0.41, "Vzz_axis": "at 45° to its shortest bond (to Ce)", "isotope": "79Br", "quadrupole_coupling_size_MHz": 27.3, "highest_NQR_line_MHz": 14.0}, "Br4": {"Vzz_1e21_V_per_m2": -13.4, "asymmetry": 0.68, "Vzz_axis": "at 89° to its shortest bond (to Ce)", "isotope": "79Br", "quadrupole_coupling_size_MHz": 99.9, "highest_NQR_line_MHz": 53.7}, "Br5": {"Vzz_1e21_V_per_m2": -3.78, "asymmetry": 0.43, "Vzz_axis": "at 51° to its shortest bond (to Ce)", "isotope": "79Br", "quadrupole_coupling_size_MHz": 28.2, "highest_NQR_line_MHz": 14.5}}}, "structure": {"cell": {"a": 7.922, "b": 4.257, "c": 13.634, "beta": 90.73}, "sites": [["Ce", "2e", 0.0672, 0.25, 0.3388], ["Ce", "2e", 0.5719, 0.25, 0.8435], ["Br", "2e", 0.1524, 0.25, 0.5676], ["Br", "2e", 0.3091, 0.25, 0.0124], ["Br", "2e", 0.6572, 0.25, 0.6258], ["Br", "2e", 0.6661, 0.25, 0.2274], ["Br", "2e", 0.9535, 0.25, 0.8225]], "relaxed_in": "r²SCAN+U (U = 1 eV on Ce)", "starting_structure": "a calculated one from the Materials Project"}, "ground_state": {"method": "r²SCAN+U", "program": "dft", "energy_above_hull_meV_per_atom": 0, "magnetic_order": "ferromagnetic", "kind_of_order_is_decided_in_this_method": false}, "notes_on_the_results": {"notes": ["In 10²¹ V/m², Vzz comes out as −6.62 (asymmetry 0.70) at Ce1 and −4.18 (asymmetry 0.23) at Ce2. That isn't given as a value, since the f shell may be partly filled, and this calculation can't be relied on for which of its orbitals are filled.", "By Löwdin's projections, Br1's p orbital along the axis of Vzz holds 1.84 electrons, and the two across it 1.77 each on average; Br2's p orbital along the axis of Vzz holds 1.83 electrons, and the two across it 1.77 each on average; Br4's p orbital along the axis of Vzz holds 1.89 electrons, and the two across it 1.76 each on average. These counts move charge from anions to cations, so they compare only between sites with like neighbours, and to about 0.03 electron. In our tests an imbalance of under 0.2 electron followed the gradient poorly.", "Where the asymmetry is near 1, Vzz's sign and axis say little.", "The remaining notes are on the crystal's structure and ground state.", "The magnetic order is undecided, since the lowest states are too close to rank with confidence.", "An order of the f orbitals shifts atoms by up to 0.03 Å, which is averaged out in the structure that is given.", "The electrons with a U may settle in several states, and this is the lowest that a search found in this cell."]}, "run_times": {"this_property": ["r²SCAN+U single point with electric field gradients (14 atoms, 96 k-points, spin-polarised): 2.5 min on 16 vCPUs (AMD EPYC).", "r²SCAN+U single point (14 atoms, 96 k-points, spin-polarised): 3.1 min on 16 vCPUs (AMD EPYC).", "Together these used 89 vCPU-minutes."]}}